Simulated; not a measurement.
{"material": "amorphous SiO₂/largely crystalline HfO₂ with an oxide layer of Sc, at 10.9×10¹⁴ cations/cm²", "family": "thinner and thicker dipole layers between amorphous silica and largely crystalline hafnia", "design": {"dopant": "Sc", "codopant": null, "share": 50, "cations": 12}, "added_cations_1e14_per_cm2": {"Sc": 10.88}, "method": "Learned potentials made this structure. NEP89 quenched the two films, and PET-MAD relaxed them, and then, with every mass set to 25 u, melted the middle of the stack at 5000 K, held it at 3200 K for 4.5 ps, cooled it to 1400 K in 9 ps and then to 100 K, and relaxed it. r²SCAN at 500 eV (PAW, Γ point, dipole correction) then relaxed it for up to 12 steps, towards 0.12 eV/Å. Atoms tagged 0 stayed where the potentials put them, and those tagged 2 moved as one body. The undoped stacks' and crystalline oxides' values were calculated beforehand in the DFT code, with the same PAW files. A threshold shift is the vacuum step of a blank, which is the same stack with a layer of HfO₂, less this stack's. The blank's layer has as many cations as this one. What HSE06 adds to the blank is taken from a blank with eight. No cell was tested for whether bonds still join the silica to the hafnia.", "check_against_measurements": "At this dose the method failed its check. With La, Al and Y, mean shifts from the blank were 0.37 V off, where predicting no shift gives 0.29, though the three came out in the measured order. From the stack with no layer, which wasn't the check's zero, they were 0.20 V off. The measured values were interpolated or scaled from other doses, and the other elements and quantities are unchecked at this one. Measured with Sc alone, in other stacks: −0.05 V for a whole film of its oxide, with fixed charge taken out (Adachi et al., ECS Transactions 11(4), 157, 2007).", "limits": "There is no silicon channel, gate metal or fixed charge, and the layer was put at the interface by hand. The potentials have no explicit long-range electrostatics. PET-MAD's energies favour large dipoles more than r²SCAN's do, so it probably exaggerates differences between layers. The slab's free faces can set its gap. The melt's height is fixed by an assumed volume for each oxide, which the added thickness mostly repeats.", "note": "This is one small glass. Its step scatters from glass to glass by 0.6 to 1.2 V, depending on the layer, so only the mean of many is a prediction. A state's shares are as the DFT code divides it among the atoms, and another division would give other shares.", "zero_of_the_shifts": "The blank only adds HfO₂ to HfO₂, which should shift nothing, yet its vacuum step lies 0.41 ± 0.05 V from that of the stack with no layer, for an unknown cause. So the zero of these shifts is unsure by about that much, and those from the blank were mostly more negative than the measured ones. This layer's mean shift is negative from the blank and positive from the stack with no layer, so the calculation doesn't show which way it moves a threshold.", "threshold_shift_of_all_cells_V": {"mean": -0.152, "standard_error": 0.078, "cells": 127, "mean_from_the_stack_with_no_layer": 0.263}, "r2SCAN": {"vacuum_step_hafnia_less_silica_eV": -2.203, "slab_gap_eV": 4.041, "highest_filled_state_shares": {"O": 0.94, "Si": 0.03, "Hf": 0.0, "Sc": 0.03}, "lowest_empty_state_shares": {"O": 0.36, "Si": 0.01, "Hf": 0.25, "Sc": 0.38}, "threshold_shift_V": 0.751, "largest_force_left_eV_per_angstrom": 0.097, "dopants": {"Sc": {"effective_coordination_number": 4.89, "oxygen_bond_angstrom": 2.077, "share_of_its_oxygens_on_Si": 0.49, "share_of_its_oxygens_on_Hf": 0.4}}, "Si_O_Si_bridges": 41, "oxygens_on_one_Si": 15, "O_O_bonds": 0}, "structure_from_the_learned_potentials": {"cell_angstrom": [10.5, 10.5, 30.0], "elements": "O Si O Si O O Si Si O Si O Si O O O O Si O O O O Si Si O O O Si O O O O O Si O O O O Si O O O O Si O O Si Si Si O O O Si O O Si O O O O O O Si Si O O O O O Si Si Si Si O O O O O Hf O Hf O Hf O O O O Hf O O O Hf O O O Hf Hf O O O O O Hf O O O Hf O O O O O Hf Hf Hf Hf Hf Hf O O Hf O O O O Hf Hf O Hf O O Hf O Hf O O O O Hf Hf Hf O O O O O O Sc Sc O O O O O O Sc Sc Sc O O Sc O Sc O O Sc O Sc Sc O Sc Sc O O O", "tags": "110001111000001110101000011001101010100010010100000011001001111111111100121211121111221212211211111221221222122112122122212212122222111122121211111111111111111111111111111111", "positions_angstrom": [[4.275, 8.06, 13.44], [6.17, 0.596, 11.168], [5.775, 4.204, 5.719], [0.482, 7.724, 6.362], [7.397, 4.171, 7.729], [2.942, 3.393, 10.012], [4.621, 8.698, 11.97], [3.164, 9.187, 16.296], [6.48, 3.711, 13.127], [7.151, 4.893, 6.282], [1.87, 5.605, 8.597], [2.647, 4.184, 8.608], [4.549, 8.046, 6.62], [10.038, 4.964, 7.594], [7.273, 2.54, 9.821], [6.463, 5.33, 10.832], [6.231, 6.725, 10.053], [0.224, 9.252, 5.818], [7.577, 7.656, 9.891], [6.677, 8.81, 7.733], [4.947, 1.629, 10.834], [1.114, 0.074, 6.27], [10.056, 5.0, 5.962], [2.691, 8.866, 8.523], [0.391, 0.531, 7.638], [1.012, 4.793, 11.985], [5.051, 6.898, 14.33], [0.072, 7.45, 7.938], [1.223, 1.496, 5.489], [10.162, 5.954, 10.116], [9.634, 1.814, 12.235], [8.544, 4.627, 5.458], [2.396, 9.679, 9.918], [0.797, 4.043, 5.482], [2.585, 1.79, 12.088], [3.434, 2.932, 5.773], [6.724, 10.22, 9.906], [5.918, 7.465, 7.251], [4.088, 4.281, 7.872], [10.306, 6.548, 5.48], [2.966, 10.342, 15.113], [8.363, 1.619, 7.824], [0.286, 5.98, 8.618], [9.088, 3.799, 10.983], [2.669, 10.062, 6.324], [9.217, 5.108, 14.387], [9.507, 0.617, 8.446], [7.537, 9.067, 9.078], [5.611, 6.534, 8.543], [2.092, 7.518, 6.31], [8.942, 9.605, 8.551], [4.738, 3.371, 6.676], [7.437, 1.316, 11.889], [9.676, 1.301, 9.95], [7.131, 2.637, 8.213], [1.788, 3.089, 7.736], [3.906, 5.759, 14.7], [5.706, 2.26, 7.446], [6.842, 6.506, 6.314], [9.234, 5.651, 12.847], [0.925, 9.711, 10.567], [8.564, 2.234, 10.915], [5.818, 4.921, 12.29], [5.224, 7.592, 10.972], [6.066, 6.225, 13.268], [3.305, 9.184, 11.182], [5.58, 9.987, 12.224], [2.754, 0.779, 9.687], [3.378, 1.952, 10.637], [10.002, 5.03, 11.482], [1.808, 2.898, 6.098], [3.081, 8.616, 6.958], [1.679, 1.928, 16.306], [1.984, 8.97, 24.538], [7.313, 2.024, 15.346], [5.485, 8.968, 24.534], [4.611, 9.635, 16.946], [0.222, 6.797, 20.415], [3.642, 8.272, 18.955], [3.735, 2.57, 24.1], [8.936, 2.701, 20.576], [3.79, 1.675, 20.473], [7.234, 2.832, 18.693], [7.328, 5.475, 18.713], [3.738, 4.04, 22.709], [7.237, 4.039, 22.718], [5.52, 4.201, 18.95], [1.993, 6.527, 24.483], [1.937, 7.936, 20.756], [0.234, 4.043, 22.722], [7.234, 2.566, 24.105], [1.911, 5.426, 20.814], [3.758, 0.36, 18.99], [8.984, 6.526, 24.49], [3.731, 6.838, 20.43], [0.152, 1.476, 20.416], [2.09, 10.015, 17.317], [4.283, 2.471, 15.529], [0.044, 0.042, 18.93], [1.988, 3.719, 24.53], [7.239, 1.314, 22.519], [5.384, 9.354, 19.013], [3.743, 6.568, 22.524], [0.227, 1.317, 22.524], [9.245, 3.406, 17.137], [5.487, 5.157, 23.006], [0.232, 9.288, 22.724], [7.238, 6.566, 22.528], [8.962, 7.958, 20.27], [3.733, 9.288, 22.718], [8.983, 3.717, 24.538], [9.039, 4.071, 19.086], [1.991, 4.189, 19.159], [3.736, 7.819, 24.111], [1.935, 9.436, 19.314], [0.234, 7.822, 24.118], [8.985, 5.158, 23.014], [1.912, 0.211, 20.879], [5.486, 1.274, 24.47], [7.235, 7.818, 24.114], [3.734, 1.313, 22.518], [8.929, 0.223, 20.911], [7.237, 9.286, 22.72], [5.486, 6.524, 24.484], [9.001, 9.058, 18.6], [0.233, 2.57, 24.108], [5.616, 0.12, 20.734], [5.486, 10.402, 23.001], [0.237, 6.569, 22.532], [8.983, 8.969, 24.542], [1.983, 10.405, 23.007], [5.482, 3.716, 24.531], [7.199, 6.776, 20.353], [6.981, 8.086, 18.534], [5.478, 2.729, 20.444], [8.974, 5.45, 20.833], [1.983, 1.278, 24.475], [8.983, 10.406, 23.008], [7.293, 1.424, 20.35], [1.988, 5.159, 23.008], [2.138, 2.738, 20.62], [8.981, 1.275, 24.481], [0.52, 8.052, 18.664], [5.606, 5.404, 20.766], [2.313, 7.812, 16.16], [5.501, 7.948, 20.574], [8.117, 1.71, 17.094], [6.361, 3.674, 15.078], [3.69, 2.94, 18.396], [0.348, 2.96, 18.997], [4.228, 4.654, 12.134], [9.104, 7.734, 17.024], [9.39, 0.6, 15.963], [5.849, 7.363, 15.646], [8.966, 1.624, 14.074], [0.797, 0.212, 15.812], [7.283, 6.662, 16.788], [0.735, 0.814, 13.893], [2.161, 3.714, 14.516], [2.596, 5.009, 13.074], [3.775, 5.416, 18.99], [0.657, 6.75, 16.967], [10.439, 5.678, 15.354], [0.144, 5.525, 18.8], [3.582, 4.347, 16.139], [9.603, 3.492, 14.419], [0.493, 3.627, 16.007], [0.714, 0.821, 11.701], [7.486, 0.173, 18.577], [2.68, 1.774, 14.189], [3.527, 1.251, 17.076], [5.534, 4.539, 16.861], [1.828, 4.79, 17.09], [7.842, 5.3, 15.261]]}, "structure_after_r2SCAN": {"cell_angstrom": [10.5, 10.5, 30.0], "elements": "O Si O Si O O Si Si O Si O Si O O O O Si O O O O Si Si O O O Si O O O O O Si O O O O Si O O O O Si O O Si Si Si O O O Si O O Si O O O O O O Si Si O O O O O Si Si Si Si O O O O O Hf O Hf O Hf O O O O Hf O O O Hf O O O Hf Hf O O O O O Hf O O O Hf O O O O O Hf Hf Hf Hf Hf Hf O O Hf O O O O Hf Hf O Hf O O Hf O Hf O O O O Hf Hf Hf O O O O O O Sc Sc O O O O O O Sc Sc Sc O O Sc O Sc O O Sc O Sc Sc O Sc Sc O O O", "tags": "110001111000001110101000011001101010100010010100000011001001111111111100121211121111221212211211111221221222122112122122212212122222111122121211111111111111111111111111111111", "positions_angstrom": [[4.281, 8.036, 13.37], [6.202, 0.599, 11.156], [5.775, 4.204, 5.719], [0.482, 7.724, 6.362], [7.397, 4.171, 7.729], [2.959, 3.386, 9.99], [4.63, 8.714, 11.921], [3.186, 9.123, 15.97], [6.454, 3.645, 12.932], [7.151, 4.893, 6.282], [1.87, 5.605, 8.597], [2.647, 4.184, 8.608], [4.549, 8.046, 6.62], [10.038, 4.964, 7.594], [7.241, 2.498, 9.821], [6.489, 5.322, 10.74], [6.247, 6.74, 10.027], [0.224, 9.252, 5.818], [7.593, 7.666, 9.895], [6.677, 8.81, 7.733], [4.966, 1.615, 10.82], [1.114, 0.074, 6.27], [10.056, 5.0, 5.962], [2.691, 8.866, 8.523], [0.391, 0.531, 7.638], [0.966, 4.747, 11.89], [5.046, 6.838, 14.203], [0.072, 7.45, 7.938], [1.223, 1.496, 5.489], [10.15, 6.032, 10.095], [9.689, 1.962, 12.127], [8.544, 4.627, 5.458], [2.396, 9.684, 9.892], [0.797, 4.043, 5.482], [2.579, 1.794, 11.981], [3.434, 2.932, 5.773], [6.733, 10.225, 9.893], [5.918, 7.465, 7.251], [4.088, 4.281, 7.872], [10.306, 6.548, 5.48], [2.979, 10.302, 14.825], [8.363, 1.619, 7.824], [0.286, 5.98, 8.618], [9.058, 3.844, 10.796], [2.669, 10.062, 6.324], [9.197, 5.047, 14.222], [9.507, 0.617, 8.446], [7.537, 9.067, 9.078], [5.611, 6.534, 8.543], [2.092, 7.518, 6.31], [8.942, 9.605, 8.551], [4.738, 3.371, 6.676], [7.503, 1.281, 11.882], [9.681, 1.301, 9.927], [7.131, 2.637, 8.213], [1.788, 3.089, 7.736], [3.9, 5.704, 14.537], [5.706, 2.26, 7.446], [6.842, 6.506, 6.314], [9.172, 5.647, 12.713], [0.918, 9.71, 10.506], [8.576, 2.269, 10.861], [5.803, 4.891, 12.154], [5.225, 7.602, 10.931], [6.076, 6.166, 13.162], [3.309, 9.218, 11.162], [5.605, 9.982, 12.203], [2.764, 0.778, 9.625], [3.408, 1.94, 10.567], [9.969, 5.034, 11.382], [1.808, 2.898, 6.098], [3.081, 8.616, 6.958], [1.686, 1.85, 16.063], [2.007, 8.912, 24.205], [7.293, 1.96, 15.121], [5.508, 8.91, 24.201], [4.627, 9.579, 16.639], [0.24, 6.749, 20.097], [3.665, 8.2, 18.633], [3.758, 2.512, 23.768], [8.953, 2.631, 20.258], [3.806, 1.62, 20.149], [7.232, 2.784, 18.412], [7.361, 5.432, 18.413], [3.761, 3.982, 22.377], [7.26, 3.981, 22.386], [5.548, 4.139, 18.671], [2.017, 6.469, 24.15], [1.967, 7.885, 20.449], [0.257, 3.985, 22.389], [7.257, 2.508, 23.772], [1.928, 5.377, 20.5], [3.778, 0.286, 18.683], [9.007, 6.468, 24.157], [3.752, 6.78, 20.102], [0.181, 1.421, 20.089], [2.116, 9.926, 17.01], [4.293, 2.414, 15.291], [0.078, 0.008, 18.594], [2.011, 3.66, 24.197], [7.262, 1.256, 22.186], [5.4, 9.29, 18.69], [3.766, 6.51, 22.191], [0.25, 1.259, 22.191], [9.258, 3.332, 16.882], [5.51, 5.099, 22.674], [0.255, 9.23, 22.392], [7.261, 6.508, 22.195], [8.988, 7.901, 19.963], [3.756, 9.23, 22.385], [9.006, 3.659, 24.205], [9.054, 4.019, 18.79], [2.011, 4.122, 18.88], [3.759, 7.761, 23.778], [1.969, 9.368, 18.999], [0.258, 7.764, 23.785], [9.008, 5.1, 22.681], [1.939, 0.155, 20.553], [5.509, 1.216, 24.137], [7.258, 7.76, 23.782], [3.757, 1.255, 22.186], [8.953, 0.15, 20.576], [7.26, 9.228, 22.387], [5.509, 6.466, 24.151], [9.034, 9.024, 18.304], [0.256, 2.512, 23.775], [5.628, 0.06, 20.414], [5.509, 10.344, 22.668], [0.26, 6.511, 22.2], [9.006, 8.911, 24.209], [2.006, 10.347, 22.674], [5.505, 3.658, 24.198], [7.229, 6.738, 20.041], [7.028, 8.049, 18.244], [5.493, 2.669, 20.163], [8.995, 5.395, 20.528], [2.006, 1.22, 24.142], [9.006, 10.348, 22.675], [7.305, 1.365, 20.038], [2.011, 5.101, 22.675], [2.157, 2.681, 20.34], [9.004, 1.217, 24.148], [0.542, 8.008, 18.373], [5.631, 5.356, 20.451], [2.344, 7.744, 15.848], [5.518, 7.892, 20.249], [8.135, 1.642, 16.84], [6.336, 3.612, 14.878], [3.696, 2.874, 18.121], [0.371, 2.919, 18.713], [4.214, 4.673, 11.983], [9.149, 7.716, 16.737], [9.378, 0.521, 15.722], [5.83, 7.311, 15.516], [8.916, 1.547, 13.866], [0.782, 0.133, 15.56], [7.339, 6.639, 16.556], [0.714, 0.762, 13.684], [2.168, 3.687, 14.334], [2.578, 5.016, 12.918], [3.792, 5.353, 18.68], [0.692, 6.701, 16.684], [10.445, 5.623, 15.136], [0.136, 5.485, 18.496], [3.58, 4.283, 15.942], [9.58, 3.445, 14.244], [0.512, 3.555, 15.761], [0.711, 0.866, 11.564], [7.499, 0.127, 18.281], [2.687, 1.743, 14.009], [3.544, 1.17, 16.786], [5.53, 4.463, 16.626], [1.826, 4.741, 16.842], [7.832, 5.234, 15.096]]}, "run_times": ["melt and quench of 2 cells with the learned potential PET-MAD, 64 runs (174 atoms): 2,165 to 7,647 s each on 4 vCPUs (AMD EPYC, Intel Xeon).", "r²SCAN relaxation, 128 runs (174 atoms): 92 to 1,336 s each on 16 vCPUs (AMD EPYC, Intel Xeon).", "HSE06 single point, 4 runs (174 atoms): 486 to 856 s each on 16 vCPUs (AMD EPYC, Intel Xeon)."]}